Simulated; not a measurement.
{"formula": "AgCd2InSe4", "space_group": "I-42m", "property": "point defect", "of": {"defect": "Ag on Cd's site"}, "method": {"name": "HSE06 supercell at one k-point, with the atoms held where r²SCAN+rVV10 left them after a search in PBEsol, and corrected for its size", "program": "VASP 6.6.1, with our DFT code for the band gap and the permittivities, and pydefect 0.10.1 for the correction", "known_error": "This sort of defect wasn't checked systematically, but donors' levels deeper than 0.1 eV were 0.3 eV from measured ones on average, and anion vacancies' 0.5 eV."}, "notes": ["Charges from +3 to −3 were calculated, in a supercell of 48 atoms whose images lie 11.4 Å apart. There, at one mean-value k-point, away from Γ, VASP relaxed 21 defect structures with PBEsol, and then, with r²SCAN+rVV10, the best at each charge that the defect held. A relaxation stops, often at its first step in the second functional, once it is predicted to gain under 4 meV more in the first or 8 meV in the second, and that gain is counted. One that runs out of steps may have up to 50 meV left. The size correction (after Kumagai and Oba) uses a static permittivity of 10.4 to 10.6 by axis.", "Where Ag has a partly filled d or f shell, its levels are less sure, since its structures and spins are r²SCAN's, and a hybrid too can misplace such a shell.", "Only the nearest neighbours are listed, so longer bonds may be left out.", "The remaining notes are on the crystal's structure and ground state.", "r²SCAN+rVV10 puts Cu's and Ag's filled d levels too high, so such a compound's gap is typically 0.6 to 1.1 eV too narrow, and can close."], "caution": "Some of these results are doubtful; see the notes after them.", "values": {"host_band_gap_eV": 1.19, "stable_charges": [0, -1], "transition_levels": [{"charges": "0/-1", "above_valence_band_eV": null, "below_conduction_band_eV": null}]}, "structure": {"cell": {"a": 6.115, "c": 11.978}, "sites": [["Ag", "2a", 0, 0, 0], ["Cd", "4d", 0, 0.5, 0.25], ["In", "2b", 0, 0, 0.5], ["Se", "8i", 0.2468, 0.2468, 0.3769]], "relaxed_in": "r²SCAN+rVV10", "starting_structure": "a calculated one from the Alexandria database"}, "ground_state": {"method": "r²SCAN+rVV10", "program": "our DFT code", "energy_above_hull_meV_per_atom": 1, "magnetic_order": "none"}, "notes_on_the_results": {"notes": ["VASP then ran HSE06 on three of the defect's structures and on the perfect cell, with the atoms held. Those are the states that were stable in r²SCAN or might become so, and the hybrid hasn't tested any other charge. The valence-band top is the perfect cell's highest level, moved by r²SCAN's step from its k-point to the true top, and the gap of 1.2 eV is HSE06's by our DFT code.", "A carrier that is widely spread in r²SCAN isn't shown to be localised in the hybrid. In so small a cell its exchange with itself and the size correction then make its level too deep, so that isn't settled. In our tests such acceptors came out 0.15 to 0.35 eV deeper than measured.", "As the Fermi level rises through the gap, the defect's charge goes from 0 to −1. (0/−1) isn't settled, and came out 0.28 eV above the valence-band top and 0.92 eV below the conduction-band bottom. No positive state was found to be stable in the gap (though the crossing (+1/0) lies only 0.07 eV inside the valence band).", "Counting from the valence-band top, the study from r²SCAN+rVV10's energies, in the same gap, has (0/−1) at 0.16 eV.", "At a charge of −1, it has 4 Se at 2.60 Å, where Cd had 4 Se at 2.64 Å. At a charge of 0, with one unpaired electron and 55% of the atoms' spin on five Se and one Ag, it has 4 Se at 2.59 Å, where Cd had 4 Se at 2.64 Å."]}, "run_times": {"this_property": ["Our DFT code, r²SCAN single point, 2 runs (8 atoms): 6 s (75 k-points) and 12 s (200 k-points) on 4 vCPUs (Intel Xeon 6975P-C).", "Our DFT code, r²SCAN single point with band energies, 3 runs (8 atoms): from 8 s (75 k-points, bands at 4 k-points) to 14 s (5×5×5 k-mesh, bands at 70 k-points) on 4 vCPUs, summing to 31 s.", "Our DFT code, HSE06 single point (8 atoms, 75 k-points): 36 s on 16 vCPUs (AMD EPYC).", "Our DFT code, r²SCAN DFPT Γ-point phonons, permittivity and Born charges with their ground state (8 atoms, 200 k-points, further k-points of its own for the field's response): 4.3 min on 4 vCPUs (Intel Xeon 6975P-C).", "pydefect, finite-size charge corrections, 31 runs: 2 to 5 s each on 4 vCPUs, summing to 75 s.", "Its runs, timed or not, include those on the perfect crystal, and the semilocal search for the defect's structures."]}}